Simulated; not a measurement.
{"formula": "Ag2ZnAl3", "space_group": "P4/mmm", "property": "optical response and colour of a metal", "method": {"name": "r²SCAN", "program": "dft", "known_error": "In our tests on 21 metals, its reflectance near 633 nm missed the measured one by 4 percentage points in the median, but by 19 to 28 in copper, TiN and AuAl₂, and in an earlier test by 38 in VN."}, "notes": ["The spectrum is that of independent particles, without local fields or spin–orbit coupling. The free electrons' damping isn't calculated, but taken as 0.1 eV. The transitions between bands are smeared by 0.1 eV, and their lifetimes, which would smooth peaks and dips, are left out.", "A reflectance is a flat surface's at normal incidence, and the colour is that of its mirror reflection in daylight. They and ε are means over polarisations. The film is free-standing and has that mean ε, and the sunlight is AM1.5G. The sphere is far smaller than the wavelength, and a value for a range is a mean over photon energy.", "r²SCAN puts the filled d bands of Ag too high, so any transitions from them begin too low, in a true metal by some tenths of an eV.", "The lowest plasmon is taken as the first energy at which ε₁ rises through zero with an ε₂ under 2, or under 5 if that zero is sharp. The strongest peak of energy loss can lie far higher. Over 8 eV ε₁ often grazes zero, so the plasmon can be many eV wide, and another zero could have counted. Its energy hasn't been tested against measurement."], "structure": {"cell": {"a": 2.844, "c": 11.998}, "sites": [["Ag", "2g", 0, 0, 0.3336], ["Zn", "1a", 0, 0, 0], ["Al", "1d", 0.5, 0.5, 0.5], ["Al", "2h", 0.5, 0.5, 0.1631]], "relaxed_in": "r²SCAN", "starting_structure": "a calculated one from the Alexandria database"}, "values": {"unscreened_plasma_energy_of_free_electrons_eV": 8.36, "least_unscreened_plasma_energy_over_polarisations_eV": 7.56, "polarisation_of_plasmon_and_onset": "across c", "lowest_plasmon_eV": 14.01, "interband_onset_eV": null, "reflectance_percent": {"450 nm": 75, "550 nm": 78, "633 nm": 80, "650 nm": 81}, "permittivity_at_633_nm": {"ε1": -24, "ε2": 18}, "interband_ε2": {"0.5 eV": 143, "0.75 eV": 73, "1 eV": 68, "1.25 eV": 34, "1.5 eV": 18, "2 eV": 17, "3 eV": 11, "5 eV": 2.3}, "plasmonic_quality_−ε1/ε2_at_633_nm": 1.4, "colour_CIELAB": {"L*": 91, "a*": -1, "b*": 2, "C*": 3}, "sunlight_absorbed_by_an_opaque_piece_percent": 16, "daylight_through_a_10_nm_film_percent": 18, "width_of_hyperbolic_range_eV": 0.0, "absorption_of_a_small_sphere_in_water_um2_per_um3": {"400 to 700 nm": 9.2, "700 to 1350 nm": 1.2}, "mean_interband_ε2_from_800_to_2500_nm": 60}, "ground_state": {"method": "r²SCAN", "program": "dft", "energy_above_hull_meV_per_atom": 72, "magnetic_order": "none"}, "notes_on_the_results": {"notes": ["The free electrons' plasma energy is 8.36 eV (8.7 across c and 7.6 along c). The plasmon is given for light polarised across c, where the crystal conducts best. With the transitions between bands, the lowest plasmon lies at 14.01 eV, where that polarisation's ε₁ rises through zero and ε₂, with the free electrons' part, is 0.89.", "For light polarised across c, the ε₂ of the transitions between bands is already over 1 at 0.3 eV, the lowest energy that is looked at, so no onset is given. A clear window, in which it stays under 1 just above the plasmon, is looked for only where the plasmon lies under 5 eV.", "At 633 nm, depending on the polarisation, it reflects 78% across c and 83% along c, a contrast of 5 points.", "The absorption of a small sphere of it in water has no strong, clear peak between 0.5 and 5 eV, but rises to 158 μm² per μm³ by 5 eV. The sphere's plasmon needs ε₁ near −3.5 and a small ε₂."]}, "run_times": {"this_property": ["r²SCAN single point with independent-particle optics (6 atoms, 676 k-points, 338-point k-mesh for the optics, 61 bands, k·p interpolation between the k-points): 39 s on 4 vCPUs (Intel Xeon)."]}}